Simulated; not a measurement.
{"formula": "Y2Co5Ge4", "space_group": "Fmmm", "property": "orbital make-up of the electronic states", "method": {"name": "r²SCAN, with Löwdin's projections of the states", "program": "our DFT code", "known_error": "In our tests on 61 crystals, our DFT code and VASP agreed within 0.05 eV on a centre and 1 point on a share nine times in ten, but another choice of orbitals often changes a share by 10 to 60% of itself, and typically moves a centre by 0.1 eV, or by 0.3 for an early metal's d and 0.7 for a metal's p."}, "notes": ["Our DFT code projects the states on free atoms' orbitals, made orthogonal by Löwdin's method, and our own script averages over energy, so counts and shares are approximate.", "A shell's centre is the mean energy of the middle 80% of its filled states, over all its element's atoms, and its marks are the means around their 10% and 90% points. Its count includes its share of the bonds, so a formally empty shell has one too.", "Energies are from the Fermi level, and states are counted down to −12 eV, or −17 for Y 4d, Ge 4s and Ge 4p. A shell may have gaps between its marks, so its centre is a mean and needn't be a level. Weight in a distant band can pull a mark far out, and the centre too.", "Densities of states are of both spins, and are converged to about 5%, except beside narrow peaks and in dips. Those at the Fermi level are averaged over about 0.1 eV, so beside a steep edge they take in its tail.", "The rest of the states lies in shells that aren't named, such as most elements' outer s, or in no orbital, as between the atoms. Most metals' empty p shells aren't projected on, so their neighbours' counts and shares take in part of that weight.", "The d shell of Y is wide enough to take in part of the neighbours' states, so its weight in the filled states and at the Fermi level can be too high.", "The remaining notes are on the crystal's structure and ground state.", "r²SCAN puts the magnetic metals Cr, Fe and Co too low in energy beside many of their compounds, so one that has been made can seem unstable, most of all where that element is among its competing phases.", "r²SCAN can give a metal moments that are too large, or that the real one lacks, and can choose the wrong order."], "caution": "The crystal's structure or ground state is in some doubt; see the notes after the results.", "structure": {"cell": {"a": 5.469, "b": 9.454, "c": 13.368}, "sites": [["Y", "8i", 0, 0, 0.3654], ["Co", "4a", 0, 0, 0], ["Co", "8e", 0.25, 0.25, 0], ["Co", "8f", 0.25, 0.25, 0.25], ["Ge", "16m", 0, 0.1472, 0.1349]], "relaxed_in": "r²SCAN", "starting_structure": "a calculated one from the Alexandria database"}, "values": {"filled_shells": {"Y 4d": {"electrons_per_atom": 2.1, "centre_eV": -2.42, "lower_mark_eV": -7.8, "upper_mark_eV": -0.3}, "Co 3d": {"electrons_per_atom": 7.9, "centre_eV": -2.24, "lower_mark_eV": -4.1, "upper_mark_eV": -0.9}, "Ge 4s": {"electrons_per_atom": 1.4, "centre_eV": -9.54, "lower_mark_eV": -11.3, "upper_mark_eV": -5.1}, "Ge 4p": {"electrons_per_atom": 3.1, "centre_eV": -3.86, "lower_mark_eV": -6.5, "upper_mark_eV": -1.3}}, "states_at_the_fermi_level_per_eV_per_atom": 0.41, "mean_states_per_eV_per_atom_in_ranges_from_the_fermi_level": {"−1.5 to 0 eV": 0.92, "−0.3 to 0 eV": 0.48, "0 to 0.3 eV": 0.4, "0 to 1.5 eV": 0.62}, "shares_at_the_fermi_level_percent": {"Co 3d": 50, "Y 4d": 22, "Ge 4p": 17, "Ge 4s": 1, "the rest": 9}, "states_at_the_fermi_level_per_eV_per_atom_of_its_element": {"Y 4d": 0.51, "Co 3d": 0.45, "Ge 4s": 0.015, "Ge 4p": 0.2}}, "ground_state": {"method": "r²SCAN", "program": "our DFT code", "energy_above_hull_meV_per_atom": 139, "magnetic_order": "antiferromagnetic", "kind_of_order_is_decided_in_this_method": false}, "notes_on_the_results": {"notes": ["Within 1.5 eV of the Fermi level the density of states, per eV and atom and averaged over about 0.1 eV, is highest (1.49) at −1.35 eV. Within 1.5 eV of the Fermi level it is lowest (0.36) at the upper end of that range.", "The remaining notes are on the crystal's structure and ground state.", "The magnetic order is undecided, since the lowest states are too close to rank with confidence."]}, "run_times": {"this_property": ["Our DFT code, r²SCAN single point with density of states, with its SCF unconverged (22 atoms, 192 k-points, 980-point k-mesh for the density of states, spin-polarised): 6.8 min on 16 vCPUs (Intel Xeon).", "Our DFT code, r²SCAN single point with density of states (22 atoms, 192 k-points, 980-point k-mesh for the density of states, spin-polarised): 3.9 min on 32 vCPUs (AMD EPYC).", "Together these used 3.9 vCPU-hours."]}}